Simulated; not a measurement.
{"formula": "FrAtBr2", "space_group": "R-3m", "property": "electric field gradients and quadrupole couplings", "method": {"name": "r²SCAN+rVV10", "program": "dft", "known_error": "In our tests on 74 crystals, 83 quadrupole couplings of various elements lay typically 10% from the measured ones, and within 25% four times in five, though small ones can be far off."}, "notes": ["The gradients are for atoms at rest. Vzz is the tensor's principal value of largest size. A coupling is the size of eQVzz/h, for the isotope's tabulated quadrupole moment Q (Stone, IAEA, INDC(NDS)-0833, 2021).", "Spin–orbit coupling is left out, which can move the gradients at and beside At. In our tests it moved some heavy elements' by next to nothing, and Bi's in Bi₂Se₃ by over half.", "We haven't compared a gradient at Fr and At with measurement, so the known error doesn't cover it.", "The remaining notes are on the crystal's structure and ground state.", "Nearly all the compounds of At and Fr from which the hull is built are copies of like elements' compounds, so a missing competing phase is likelier than usual.", "Spin–orbit coupling, left out unless a result names it, is strong in At. In our r²SCAN tests it raised four astatides' formation energies by 0.2 eV per At atom, lowered KAtF₄'s by as much, and narrowed the astatides' gaps by up to 0.9 eV.", "The gap of a halide in r²SCAN+rVV10 is typically 25 to 35% too narrow, by our tests.", "With spin–orbit coupling a gap in r²SCAN+rVV10 is usually too narrow, so it needn't be nearer the real one than the gap without."], "structure": {"cell": {"a": 6.559, "c": 13.097}, "sites": [["Fr", "3a", 0, 0, 0], ["At", "3b", 0, 0, 0.5], ["Br", "6c", 0, 0, 0.2877]], "relaxed_in": "r²SCAN+rVV10", "starting_structure": "a guess, made by putting other elements into another crystal's structure, with its cell estimated from like compounds, by learned potentials and a fit to DFT's volumes"}, "values": {"sites": {"Fr": {"Vzz_1e21_V_per_m2": 8.5, "asymmetry": 0.0}, "At": {"Vzz_1e21_V_per_m2": 368, "asymmetry": 0.0}, "Br": {"Vzz_1e21_V_per_m2": 43.6, "asymmetry": 0.0, "Vzz_axis": "along c (towards a neighbouring At)", "isotope": "79Br", "quadrupole_coupling_size_MHz": 325, "highest_NQR_line_MHz": 163}}}, "ground_state": {"method": "r²SCAN+rVV10", "program": "dft", "energy_above_hull_meV_per_atom": 0, "magnetic_order": "none"}, "notes_on_the_results": {"notes": ["By Löwdin's projections, Br's p orbital along the axis of Vzz holds 1.56 electrons, and the two across it 1.96 each on average. These counts move charge from anions to cations, so they compare only between sites with like neighbours, and to about 0.03 electron. In our tests such counts followed large changes of a gradient, but not always those of about 10%."]}, "run_times": {"this_property": ["r²SCAN+rVV10 single point with electric field gradients (4 atoms, 7×7×7 k-mesh): 17 s on 4 vCPUs (Intel Xeon).", "r²SCAN+rVV10 single point (4 atoms, 7×7×7 k-mesh): 12 s on 4 vCPUs (Intel Xeon).", "Together these used 1.9 vCPU-minutes."]}}